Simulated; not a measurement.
{"series": "ZrO2 with n Mg on cation sites and n anion vacancies, in a cell of 32 formula units, as a (001) film at -2% strain", "what_changes": "the number n", "about": "These values are gathered from the members' own records, and the series may have further members that aren't given here. A pair of members is compared in the methods that have both. The methods disagree on it if two put it in opposite orders, each by more than any stated margin, and it's otherwise too close to tell if one is within that margin. Signs are counted likewise. A percentage is null where the mean size is within the margin. Agreement between methods doesn't show that they're right.", "quantities": [{"quantity": "the monoclinic (P2₁/c) phase's energy over that of the polar phase in the film's named orientation, in meV per formula unit", "methods_and_checks": ["DFT, from structures that the learned potential PET-MAD proposed. Each semilocal functional has its own relaxations, and any other method is a single point on those of r²SCAN+rVV10. A film is a bulk cell, strained from its own composition's stress-free polar phase. This phase takes its lowest orientation on that plane in r²SCAN+rVV10, while the polar one that it's set against isn't turned. The other methods mostly keep that orientation, which needn't be their lowest. The nearest checks against measurements follow, for r²SCAN+rVV10. The tetragonal phase's energy over the monoclinic's at 0 K, against the heats of that change in hot HfO2 and ZrO2: 28% too high on 2 values (mark 30%); the change is 98% off. This missed our marks. Whether the dopants with which one lab found a high remanent polarisation (Y, La, Sr, Ba, Nd, Sm and Er) favour polar over monoclinic HfO2, at 6.25%, more than those with a low one (Al, Ga, In, Mg, Co and Ni): 42 of 42 pairs go the right way. This met our marks. The order within either group wasn't tested. Which way HfO2's phases move with more Y, Sr, Ba, Mg or Ce, against experiment: 5 of 6 go the right way. This met our marks. The wrong one is Mg's."], "members": [{"member": "n = 0 (Zr32O64)", "r²SCAN+rVV10": -26.5, "r²SCAN": -41.6, "PBEsol": -42.6, "LDA": -28.9, "HSE06": -49.4, "RPA@r²SCAN": -27.8}, {"member": "n = 1 (Zr31MgO63)", "r²SCAN+rVV10": -22.7, "r²SCAN": -37.8, "PBEsol": -38.3, "LDA": -24.3, "HSE06": -47.0}, {"member": "n = 2 (Zr30Mg2O62)", "note": "No value, as the polar phase distorted past our own limits for counting it as that phase, or changed its variant."}], "agreement": {"margin": 2.0, "all methods": {"on_each_member's_sign": {"agree": 2, "disagree": 0}, "on_each_pair's_order": {"agree": 1, "disagree": 0}}, "r²SCAN against r²SCAN+rVV10": {"on_each_member's_sign": {"agree": 2, "disagree": 0}, "on_each_pair's_order": {"agree": 1, "disagree": 0}, "mean_difference": -15.1, "mean_absolute_difference_as_percent_of_the_mean_size": 61.4, "mean_absolute_difference_in_changes_between_members_as_percent_of_their_mean_size": 0.0}, "PBEsol against r²SCAN+rVV10": {"on_each_member's_sign": {"agree": 2, "disagree": 0}, "on_each_pair's_order": {"agree": 1, "disagree": 0}, "mean_difference": -15.8, "mean_absolute_difference_as_percent_of_the_mean_size": 64.4, "mean_absolute_difference_in_changes_between_members_as_percent_of_their_mean_size": 13.2}, "LDA against r²SCAN+rVV10": {"on_each_member's_sign": {"agree": 2, "disagree": 0}, "on_each_pair's_order": {"agree": 1, "disagree": 0}, "mean_difference": -2.0, "mean_absolute_difference_as_percent_of_the_mean_size": 8.1, "mean_absolute_difference_in_changes_between_members_as_percent_of_their_mean_size": 21.1}, "HSE06 against r²SCAN+rVV10": {"on_each_member's_sign": {"agree": 2, "disagree": 0}, "on_each_pair's_order": {"agree": 1, "disagree": 0}, "mean_difference": -23.6, "mean_absolute_difference_as_percent_of_the_mean_size": 95.9, "mean_absolute_difference_in_changes_between_members_as_percent_of_their_mean_size": 36.8}}}, {"quantity": "the tetragonal (P4₂/nmc) phase's energy over that of the polar phase in the film's named orientation, in meV per formula unit", "methods_and_checks": ["DFT, from structures that the learned potential PET-MAD proposed. Each semilocal functional has its own relaxations, and any other method is a single point on those of r²SCAN+rVV10. A film is a bulk cell, strained from its own composition's stress-free polar phase. This phase takes its lowest orientation on that plane in r²SCAN+rVV10, while the polar one that it's set against isn't turned. The other methods mostly keep that orientation, which needn't be their lowest. The nearest checks against measurements follow, for r²SCAN+rVV10. The tetragonal phase's energy over the monoclinic's at 0 K, against the heats of that change in hot HfO2 and ZrO2: 28% too high on 2 values (mark 30%); the change is 98% off. This missed our marks. Whether the dopants with which one lab found a high remanent polarisation (Y, La, Sr, Ba, Nd, Sm and Er) favour polar over monoclinic HfO2, at 6.25%, more than those with a low one (Al, Ga, In, Mg, Co and Ni): 42 of 42 pairs go the right way. This met our marks. The order within either group wasn't tested. Which way HfO2's phases move with more Y, Sr, Ba, Mg or Ce, against experiment: 5 of 6 go the right way. This met our marks. The wrong one is Mg's."], "members": [{"member": "n = 0 (Zr32O64)", "r²SCAN+rVV10": 18.0, "r²SCAN": 23.3, "PBEsol": 15.4, "LDA": -4.6, "HSE06": 22.2, "RPA@r²SCAN": 14.2}, {"member": "n = 1 (Zr31MgO63)", "r²SCAN+rVV10": 6.4, "r²SCAN": 13.1, "PBEsol": 4.7, "LDA": -16.3, "HSE06": 12.1}, {"member": "n = 2 (Zr30Mg2O62)", "note": "No value, as the polar phase distorted past our own limits for counting it as that phase, or changed its variant."}], "agreement": {"margin": 2.0, "all methods": {"on_each_member's_sign": {"agree": 0, "disagree": 2}, "on_each_pair's_order": {"agree": 1, "disagree": 0}}, "r²SCAN against r²SCAN+rVV10": {"on_each_member's_sign": {"agree": 2, "disagree": 0}, "on_each_pair's_order": {"agree": 1, "disagree": 0}, "mean_difference": 6.0, "mean_absolute_difference_as_percent_of_the_mean_size": 49.2, "mean_absolute_difference_in_changes_between_members_as_percent_of_their_mean_size": 12.1}, "PBEsol against r²SCAN+rVV10": {"on_each_member's_sign": {"agree": 2, "disagree": 0}, "on_each_pair's_order": {"agree": 1, "disagree": 0}, "mean_difference": -2.15, "mean_absolute_difference_as_percent_of_the_mean_size": 17.6, "mean_absolute_difference_in_changes_between_members_as_percent_of_their_mean_size": 7.8}, "LDA against r²SCAN+rVV10": {"on_each_member's_sign": {"agree": 0, "disagree": 2}, "on_each_pair's_order": {"agree": 1, "disagree": 0}, "mean_difference": -22.7, "mean_absolute_difference_as_percent_of_the_mean_size": 185.7, "mean_absolute_difference_in_changes_between_members_as_percent_of_their_mean_size": 0.9}, "HSE06 against r²SCAN+rVV10": {"on_each_member's_sign": {"agree": 2, "disagree": 0}, "on_each_pair's_order": {"agree": 1, "disagree": 0}, "mean_difference": 4.95, "mean_absolute_difference_as_percent_of_the_mean_size": 40.6, "mean_absolute_difference_in_changes_between_members_as_percent_of_their_mean_size": 12.9}}}, {"quantity": "the best-oriented polar phase's energy over that of the polar phase in the film's named orientation, in meV per formula unit", "methods_and_checks": ["DFT, from structures that the learned potential PET-MAD proposed. Each semilocal functional has its own relaxations, and any other method is a single point on those of r²SCAN+rVV10. A film is a bulk cell, strained from its own composition's stress-free polar phase. This phase takes its lowest orientation on that plane in r²SCAN+rVV10, while the polar one that it's set against isn't turned. The other methods mostly keep that orientation, which needn't be their lowest. The nearest checks against measurements follow, for r²SCAN+rVV10. The tetragonal phase's energy over the monoclinic's at 0 K, against the heats of that change in hot HfO2 and ZrO2: 28% too high on 2 values (mark 30%); the change is 98% off. This missed our marks. Whether the dopants with which one lab found a high remanent polarisation (Y, La, Sr, Ba, Nd, Sm and Er) favour polar over monoclinic HfO2, at 6.25%, more than those with a low one (Al, Ga, In, Mg, Co and Ni): 42 of 42 pairs go the right way. This met our marks. The order within either group wasn't tested. Which way HfO2's phases move with more Y, Sr, Ba, Mg or Ce, against experiment: 5 of 6 go the right way. This met our marks. The wrong one is Mg's."], "members": [{"member": "n = 0 (Zr32O64)", "r²SCAN+rVV10": -23.3, "r²SCAN": -21.9, "PBEsol": -22.2, "LDA": -24.1, "HSE06": -19.8, "RPA@r²SCAN": -14.3}, {"member": "n = 1 (Zr31MgO63)", "r²SCAN+rVV10": -24.5, "r²SCAN": -23.2, "PBEsol": -23.4, "LDA": -25.3, "HSE06": -21.8}, {"member": "n = 2 (Zr30Mg2O62)", "note": "No value, as the polar phase distorted past our own limits for counting it as that phase, or changed its variant."}], "agreement": {"margin": 2.0, "all methods": {"on_each_member's_sign": {"agree": 2, "disagree": 0}, "on_each_pair's_order": {"agree": 0, "disagree": 0, "too_close_to_tell": 1}}, "r²SCAN against r²SCAN+rVV10": {"on_each_member's_sign": {"agree": 2, "disagree": 0}, "on_each_pair's_order": {"agree": 0, "disagree": 0, "too_close_to_tell": 1}, "mean_difference": 1.35, "mean_absolute_difference_as_percent_of_the_mean_size": 5.6, "mean_absolute_difference_in_changes_between_members_as_percent_of_their_mean_size": null}, "PBEsol against r²SCAN+rVV10": {"on_each_member's_sign": {"agree": 2, "disagree": 0}, "on_each_pair's_order": {"agree": 0, "disagree": 0, "too_close_to_tell": 1}, "mean_difference": 1.1, "mean_absolute_difference_as_percent_of_the_mean_size": 4.6, "mean_absolute_difference_in_changes_between_members_as_percent_of_their_mean_size": null}, "LDA against r²SCAN+rVV10": {"on_each_member's_sign": {"agree": 2, "disagree": 0}, "on_each_pair's_order": {"agree": 0, "disagree": 0, "too_close_to_tell": 1}, "mean_difference": -0.8, "mean_absolute_difference_as_percent_of_the_mean_size": 3.3, "mean_absolute_difference_in_changes_between_members_as_percent_of_their_mean_size": null}, "HSE06 against r²SCAN+rVV10": {"on_each_member's_sign": {"agree": 2, "disagree": 0}, "on_each_pair's_order": {"agree": 0, "disagree": 0, "too_close_to_tell": 1}, "mean_difference": 3.1, "mean_absolute_difference_as_percent_of_the_mean_size": 13.0, "mean_absolute_difference_in_changes_between_members_as_percent_of_their_mean_size": null}}}, {"quantity": "the polar phase's gap, in eV", "methods_and_checks": ["DFT, from structures that the learned potential PET-MAD proposed. Each semilocal functional has its own relaxations, and any other method is a single point on those of r²SCAN+rVV10. A film is a bulk cell, strained from its own composition's stress-free polar phase. The gap counts a defect's level. The nearest checks against measurements follow. The HSE06 gap, against a film of Hf0.5Zr0.5O2: 6% too high on 1 value (mark 10%). This met our marks."], "members": [{"member": "n = 0 (Zr32O64)", "r²SCAN+rVV10": 4.37, "r²SCAN": 4.37, "PBEsol": 3.82, "LDA": 3.86, "HSE06": 5.49, "G₀W₀@r²SCAN": 5.78}, {"member": "n = 1 (Zr31MgO63)", "r²SCAN+rVV10": 4.03, "r²SCAN": 4.09, "PBEsol": 3.6, "LDA": 3.59, "HSE06": 5.18}, {"member": "n = 2 (Zr30Mg2O62)", "note": "No value, as the polar phase distorted past our own limits for counting it as that phase, or changed its variant."}], "agreement": {"margin": 0.03, "all methods": {"on_each_member's_sign": {"agree": 2, "disagree": 0}, "on_each_pair's_order": {"agree": 1, "disagree": 0}}, "r²SCAN against r²SCAN+rVV10": {"on_each_member's_sign": {"agree": 2, "disagree": 0}, "on_each_pair's_order": {"agree": 1, "disagree": 0}, "mean_difference": 0.03, "mean_absolute_difference_as_percent_of_the_mean_size": 0.7, "mean_absolute_difference_in_changes_between_members_as_percent_of_their_mean_size": 17.6}, "PBEsol against r²SCAN+rVV10": {"on_each_member's_sign": {"agree": 2, "disagree": 0}, "on_each_pair's_order": {"agree": 1, "disagree": 0}, "mean_difference": -0.49, "mean_absolute_difference_as_percent_of_the_mean_size": 11.7, "mean_absolute_difference_in_changes_between_members_as_percent_of_their_mean_size": 35.3}, "LDA against r²SCAN+rVV10": {"on_each_member's_sign": {"agree": 2, "disagree": 0}, "on_each_pair's_order": {"agree": 1, "disagree": 0}, "mean_difference": -0.475, "mean_absolute_difference_as_percent_of_the_mean_size": 11.3, "mean_absolute_difference_in_changes_between_members_as_percent_of_their_mean_size": 20.6}, "HSE06 against r²SCAN+rVV10": {"on_each_member's_sign": {"agree": 2, "disagree": 0}, "on_each_pair's_order": {"agree": 1, "disagree": 0}, "mean_difference": 1.13, "mean_absolute_difference_as_percent_of_the_mean_size": 27.0, "mean_absolute_difference_in_changes_between_members_as_percent_of_their_mean_size": 8.8}}}, {"quantity": "the barrier to uniform reversal by the tetragonal structure, in meV per formula unit", "methods_and_checks": ["DFT, from structures that the learned potential PET-MAD proposed. Each semilocal functional has its own relaxations, and any other method is a single point on those of r²SCAN+rVV10. A film is a bulk cell, strained from its own composition's stress-free polar phase. A barrier is its top over the starting state, so it leaves out the larger climb from any lower structure on the way. Barriers have no measured values. The nearest checks against measurements follow, for r²SCAN+rVV10. The steepest slope of a uniform reversal's energy against its polarisation, on the route where it's least, against the coercive fields along c of (111) HfO2 films with Ce, Y or Zr: 7.7 times as large on 5 values (mark 50%). This missed our marks. Films switch by nuclei and moving walls."], "members": [{"member": "n = 0 (Zr32O64)", "r²SCAN+rVV10": 46.6, "r²SCAN": 45.4, "PBEsol": 43.5, "LDA": 38.8, "HSE06": 42.7, "RPA@r²SCAN": 47.1}, {"member": "n = 1 (Zr31MgO63)", "r²SCAN+rVV10": 33.8, "r²SCAN": 33.8, "PBEsol": 31.1, "LDA": 25.5, "HSE06": 31.4}, {"member": "n = 2 (Zr30Mg2O62)", "note": "No value, as the polar phase distorted past our own limits for counting it as that phase, or changed its variant."}], "agreement": {"margin": 2.0, "all methods": {"on_each_member's_sign": {"agree": 2, "disagree": 0}, "on_each_pair's_order": {"agree": 1, "disagree": 0}}, "r²SCAN against r²SCAN+rVV10": {"on_each_member's_sign": {"agree": 2, "disagree": 0}, "on_each_pair's_order": {"agree": 1, "disagree": 0}, "mean_difference": -0.6, "mean_absolute_difference_as_percent_of_the_mean_size": 1.5, "mean_absolute_difference_in_changes_between_members_as_percent_of_their_mean_size": 9.4}, "PBEsol against r²SCAN+rVV10": {"on_each_member's_sign": {"agree": 2, "disagree": 0}, "on_each_pair's_order": {"agree": 1, "disagree": 0}, "mean_difference": -2.9, "mean_absolute_difference_as_percent_of_the_mean_size": 7.2, "mean_absolute_difference_in_changes_between_members_as_percent_of_their_mean_size": 3.1}, "LDA against r²SCAN+rVV10": {"on_each_member's_sign": {"agree": 2, "disagree": 0}, "on_each_pair's_order": {"agree": 1, "disagree": 0}, "mean_difference": -8.05, "mean_absolute_difference_as_percent_of_the_mean_size": 20.0, "mean_absolute_difference_in_changes_between_members_as_percent_of_their_mean_size": 3.9}, "HSE06 against r²SCAN+rVV10": {"on_each_member's_sign": {"agree": 2, "disagree": 0}, "on_each_pair's_order": {"agree": 1, "disagree": 0}, "mean_difference": -3.15, "mean_absolute_difference_as_percent_of_the_mean_size": 7.8, "mean_absolute_difference_in_changes_between_members_as_percent_of_their_mean_size": 11.7}}}, {"quantity": "the barrier to uniform reversal across the cation planes, in meV per formula unit", "methods_and_checks": ["DFT, from structures that the learned potential PET-MAD proposed. Each semilocal functional has its own relaxations, and any other method is a single point on those of r²SCAN+rVV10. A film is a bulk cell, strained from its own composition's stress-free polar phase. A barrier is its top over the starting state, so it leaves out the larger climb from any lower structure on the way. Barriers have no measured values. The nearest checks against measurements follow, for r²SCAN+rVV10. The steepest slope of a uniform reversal's energy against its polarisation, on the route where it's least, against the coercive fields along c of (111) HfO2 films with Ce, Y or Zr: 7.7 times as large on 5 values (mark 50%). This missed our marks. Films switch by nuclei and moving walls."], "members": [{"member": "n = 0 (Zr32O64)", "note": "Its own record lists a doubt. In LDA the band across the cation planes settled on another way than in r²SCAN+rVV10, so its top (114.5 meV per formula unit) isn't counted as this route's barrier.", "r²SCAN+rVV10": 123.2, "r²SCAN": 132.4, "PBEsol": 130.0, "HSE06": 152.2, "RPA@r²SCAN": 143.8}, {"member": "n = 1 (Zr31MgO63)", "r²SCAN+rVV10": 117.8, "r²SCAN": 125.1, "PBEsol": 123.4, "LDA": 127.5, "HSE06": 142.6}, {"member": "n = 2 (Zr30Mg2O62)", "note": "No value, as the polar phase distorted past our own limits for counting it as that phase, or changed its variant."}], "agreement": {"margin": 2.0, "all methods": {"on_each_member's_sign": {"agree": 2, "disagree": 0}, "on_each_pair's_order": {"agree": 1, "disagree": 0}}, "r²SCAN against r²SCAN+rVV10": {"on_each_member's_sign": {"agree": 2, "disagree": 0}, "on_each_pair's_order": {"agree": 1, "disagree": 0}, "mean_difference": 8.25, "mean_absolute_difference_as_percent_of_the_mean_size": 6.8, "mean_absolute_difference_in_changes_between_members_as_percent_of_their_mean_size": 35.2}, "PBEsol against r²SCAN+rVV10": {"on_each_member's_sign": {"agree": 2, "disagree": 0}, "on_each_pair's_order": {"agree": 1, "disagree": 0}, "mean_difference": 6.2, "mean_absolute_difference_as_percent_of_the_mean_size": 5.1, "mean_absolute_difference_in_changes_between_members_as_percent_of_their_mean_size": 22.2}, "HSE06 against r²SCAN+rVV10": {"on_each_member's_sign": {"agree": 2, "disagree": 0}, "on_each_pair's_order": {"agree": 1, "disagree": 0}, "mean_difference": 26.9, "mean_absolute_difference_as_percent_of_the_mean_size": 22.3, "mean_absolute_difference_in_changes_between_members_as_percent_of_their_mean_size": 77.8}}}, {"quantity": "the barrier on the lowest free path found, in meV per formula unit", "methods_and_checks": ["DFT, from structures that the learned potential PET-MAD proposed. Each semilocal functional has its own relaxations, and any other method is a single point on those of r²SCAN+rVV10. A film is a bulk cell, strained from its own composition's stress-free polar phase. A barrier is its top over the starting state, so it leaves out the larger climb from any lower structure on the way. On a free path the rows of atoms needn't reverse in step, so its barrier depends on the cell's size. The main method is r²SCAN+rVV10. The other methods have only the saddle that is highest in the main one. Barriers have no measured values. The nearest checks against measurements follow, for r²SCAN+rVV10. The steepest slope of a uniform reversal's energy against its polarisation, on the route where it's least, against the coercive fields along c of (111) HfO2 films with Ce, Y or Zr: 7.7 times as large on 5 values (mark 50%). This missed our marks. Films switch by nuclei and moving walls."], "members": [{"member": "n = 0 (Zr32O64)", "note": "Its own record lists a doubt. In PET-MAD the free path passes through a structure 31 meV per formula unit below both polar states. The barrier that is given counts from the start, and the climb out of that structure is larger.", "r²SCAN+rVV10": 27.7, "r²SCAN": 27.8, "PBEsol": 25.8, "LDA": 29.5, "HSE06": 31.3}, {"member": "n = 1 (Zr31MgO63)", "note": "Its own record lists a doubt. In PET-MAD the free path passes through a structure 35 meV per formula unit below both polar states. The barrier that is given counts from the start, and the climb out of that structure is larger.", "r²SCAN+rVV10": 26.3, "r²SCAN": 27.0, "PBEsol": 25.8, "HSE06": 30.3}, {"member": "n = 2 (Zr30Mg2O62)", "note": "No value, as the polar phase distorted past our own limits for counting it as that phase, or changed its variant."}]}, {"quantity": "the polarisation that reverses by the tetragonal structure, in μC/cm²", "methods_and_checks": ["DFT, from structures that the learned potential PET-MAD proposed. Each semilocal functional has its own relaxations, and any other method is a single point on those of r²SCAN+rVV10. A film is a bulk cell, strained from its own composition's stress-free polar phase. The nearest checks against measurements follow, for r²SCAN+rVV10. The polarisation by the tetragonal route, against spontaneous ones inferred from Y-doped HfO2 films: 12% off on 3 values (mark 20%). This met our marks. That polarisation, against √3 times the remanent one of (111) HfO2 films with Ce, Y or Zr: 2.1 times as large on 5 values (mark 20%); the changes are 46% off; 2 of 2 go the right way. This missed our marks. A remanent value counts only the part of a film that is polar and switches."], "members": [{"member": "n = 0 (Zr32O64)", "r²SCAN+rVV10": 60.7, "r²SCAN": 59.1, "PBEsol": 61.0, "LDA": 62.0}, {"member": "n = 1 (Zr31MgO63)", "r²SCAN+rVV10": 55.6, "r²SCAN": 54.3, "PBEsol": 56.0, "LDA": 56.4}, {"member": "n = 2 (Zr30Mg2O62)", "note": "No value, as the polar phase distorted past our own limits for counting it as that phase, or changed its variant."}], "agreement": {"margin": 0.3, "all methods": {"on_each_member's_sign": {"agree": 2, "disagree": 0}, "on_each_pair's_order": {"agree": 1, "disagree": 0}}, "r²SCAN against r²SCAN+rVV10": {"on_each_member's_sign": {"agree": 2, "disagree": 0}, "on_each_pair's_order": {"agree": 1, "disagree": 0}, "mean_difference": -1.45, "mean_absolute_difference_as_percent_of_the_mean_size": 2.5, "mean_absolute_difference_in_changes_between_members_as_percent_of_their_mean_size": 5.9}, "PBEsol against r²SCAN+rVV10": {"on_each_member's_sign": {"agree": 2, "disagree": 0}, "on_each_pair's_order": {"agree": 1, "disagree": 0}, "mean_difference": 0.35, "mean_absolute_difference_as_percent_of_the_mean_size": 0.6, "mean_absolute_difference_in_changes_between_members_as_percent_of_their_mean_size": 2.0}, "LDA against r²SCAN+rVV10": {"on_each_member's_sign": {"agree": 2, "disagree": 0}, "on_each_pair's_order": {"agree": 1, "disagree": 0}, "mean_difference": 1.05, "mean_absolute_difference_as_percent_of_the_mean_size": 1.8, "mean_absolute_difference_in_changes_between_members_as_percent_of_their_mean_size": 9.8}}}, {"quantity": "the polarisation that reverses across the cation planes, in μC/cm²", "methods_and_checks": ["DFT, from structures that the learned potential PET-MAD proposed. Each semilocal functional has its own relaxations, and any other method is a single point on those of r²SCAN+rVV10. A film is a bulk cell, strained from its own composition's stress-free polar phase. The nearest checks against measurements follow, for r²SCAN+rVV10. The polarisation by the tetragonal route, against spontaneous ones inferred from Y-doped HfO2 films: 12% off on 3 values (mark 20%). This met our marks. That polarisation, against √3 times the remanent one of (111) HfO2 films with Ce, Y or Zr: 2.1 times as large on 5 values (mark 20%); the changes are 46% off; 2 of 2 go the right way. This missed our marks. A remanent value counts only the part of a film that is polar and switches."], "members": [{"member": "n = 0 (Zr32O64)", "r²SCAN+rVV10": 64.4, "r²SCAN": 65.3, "PBEsol": 64.7, "LDA": 65.6}, {"member": "n = 1 (Zr31MgO63)", "r²SCAN+rVV10": 64.0, "r²SCAN": 64.7, "PBEsol": 64.2, "LDA": 65.6}, {"member": "n = 2 (Zr30Mg2O62)", "note": "No value, as the polar phase distorted past our own limits for counting it as that phase, or changed its variant."}], "agreement": {"margin": 0.3, "all methods": {"on_each_member's_sign": {"agree": 2, "disagree": 0}, "on_each_pair's_order": {"agree": 0, "disagree": 0, "too_close_to_tell": 1}}, "r²SCAN against r²SCAN+rVV10": {"on_each_member's_sign": {"agree": 2, "disagree": 0}, "on_each_pair's_order": {"agree": 1, "disagree": 0}, "mean_difference": 0.8, "mean_absolute_difference_as_percent_of_the_mean_size": 1.2, "mean_absolute_difference_in_changes_between_members_as_percent_of_their_mean_size": 50.0}, "PBEsol against r²SCAN+rVV10": {"on_each_member's_sign": {"agree": 2, "disagree": 0}, "on_each_pair's_order": {"agree": 1, "disagree": 0}, "mean_difference": 0.25, "mean_absolute_difference_as_percent_of_the_mean_size": 0.4, "mean_absolute_difference_in_changes_between_members_as_percent_of_their_mean_size": 25.0}, "LDA against r²SCAN+rVV10": {"on_each_member's_sign": {"agree": 2, "disagree": 0}, "on_each_pair's_order": {"agree": 0, "disagree": 0, "too_close_to_tell": 1}, "mean_difference": 1.4, "mean_absolute_difference_as_percent_of_the_mean_size": 2.2, "mean_absolute_difference_in_changes_between_members_as_percent_of_their_mean_size": 100.0}}}]}